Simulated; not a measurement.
{"formula": "ZrAu4", "space_group": "Pnma", "property": "orbital make-up of the electronic states", "method": {"name": "r²SCAN, with Löwdin's projections of the states", "program": "our DFT code", "known_error": "In our tests on 61 crystals, our DFT code and VASP agreed within 0.05 eV on a centre and 1 point on a share nine times in ten, but another choice of orbitals often changes a share by 10 to 60% of itself, and typically moves a centre by 0.1 eV, or by 0.3 for an early metal's d and 0.7 for a metal's p."}, "notes": ["Our DFT code projects the states on free atoms' orbitals, made orthogonal by Löwdin's method, and our own script averages over energy, so counts and shares are approximate.", "A shell's centre is the mean energy of the middle 80% of its filled states, over all its element's atoms, and its marks are the means around their 10% and 90% points. Its count includes its share of the bonds, so a formally empty shell has one too.", "Energies are from the Fermi level, and states are counted down to −12 eV, or −17 for Zr 4d. A shell may have gaps between its marks, so its centre is a mean and needn't be a level. Weight in a distant band can pull a mark far out, and the centre too.", "Densities of states are of both spins, and are converged to about 5%, except beside narrow peaks and in dips. Those at the Fermi level are averaged over about 0.1 eV, so beside a steep edge they take in its tail.", "The rest of the states lies in shells that aren't named, such as most elements' outer s, or in no orbital, as between the atoms. Most metals' empty p shells aren't projected on, so their neighbours' counts and shares take in part of that weight.", "These states are calculated without spin–orbit coupling, which would split Au 5d."], "values": {"filled_shells": {"Zr 4d": {"electrons_per_atom": 3.1, "centre_eV": -3.1, "lower_mark_eV": -6.8, "upper_mark_eV": -0.5}, "Au 5d": {"electrons_per_atom": 9.6, "centre_eV": -4.93, "lower_mark_eV": -6.7, "upper_mark_eV": -3.1}}, "states_at_the_fermi_level_per_eV_per_atom": 0.36, "mean_states_per_eV_per_atom_in_ranges_from_the_fermi_level": {"−1.5 to 0 eV": 0.36, "−0.3 to 0 eV": 0.31, "0 to 0.3 eV": 0.3, "0 to 1.5 eV": 0.47}, "shares_at_the_fermi_level_percent": {"Zr 4d": 46, "Au 5d": 16, "the rest": 38}, "states_at_the_fermi_level_per_eV_per_atom_of_its_element": {"Zr 4d": 0.81, "Au 5d": 0.071}}, "structure": {"cell": {"a": 5.073, "b": 4.926, "c": 14.461}, "sites": [["Zr", "4c", 0.1563, 0.25, 0.0982], ["Au", "4c", 0.1564, 0.25, 0.2985], ["Au", "4c", 0.1611, 0.25, 0.4996], ["Au", "4c", 0.1607, 0.25, 0.8991], ["Au", "4c", 0.1769, 0.25, 0.6965]], "relaxed_in": "r²SCAN", "starting_structure": "a calculated one from the Materials Project"}, "ground_state": {"method": "r²SCAN", "program": "our DFT code", "energy_above_hull_meV_per_atom": 0, "magnetic_order": "none"}, "notes_on_the_results": {"notes": ["Within 1.5 eV of the Fermi level the density of states, per eV and atom and averaged over about 0.1 eV, is highest (0.85) at +1.40 eV. Within 1.5 eV of the Fermi level it is lowest (0.26) at −0.35 eV."]}, "run_times": {"this_property": ["Our DFT code, r²SCAN single point with density of states (20 atoms, 147 k-points, 845-point k-mesh for the density of states): 77 s on 16 vCPUs (AMD EPYC)."]}}